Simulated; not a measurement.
{"material": "amorphous Nb₀.₅Zr₀.₅O₁.₃₇N₀.₅₉ on monolayer WSe₂", "family": "amorphous insulators on monolayer channels", "design": {"channel": "WSe2", "host": "Nb", "guest": "Zr", "share": 0.5, "nitrogen": 0.3}, "what": "one periodic stack of amorphous Nb₀.₅Zr₀.₅O₁.₃₇N₀.₅₉ and monolayer WSe₂, with two interfaces", "formula": "Nb20W12Zr20H8N24O58Se24", "method": "A stack is periodic, with one perfect trigonal prismatic sheet of 12 formula units between the two faces of a film of the insulator. The film was melted and quenched alone by the learned potential PET-MAD, with every mass set to 25 u, and four hydrogens on each face, which extra anions balance (two H₂O in an oxide). Restraints kept it within 21 Å, the anions apart, and each hydrogen on an anion near its face. That potential, with D3's dispersion, laid the sheet on the film and set the stack's height. Then r²SCAN+rVV10 relaxed its atoms for up to about eight steps at Γ, and r²SCAN at one other k-point lined up the sheet and the film's middle by the potentials at their atoms. The insulator's edges are medians over 6 cells of the glass alone, which PET-MAD quenched and r²SCAN relaxed. They are from PBE0 with 1/ε∞ of exact exchange, in one snapshot of PET-MAD's zero-point and 300 K vibrations. The sheet is cut from the 2H crystal, as r²SCAN+rVV10 relaxes that. Its edges are the free sheet's in HSE06, each moved as spin–orbit coupling moves r²SCAN's. The code is our DFT code, but for the crystal, the spin–orbit shifts and the glass's ε∞, which are VASP's.", "check_against_measurements": {"summary": "This method failed its check, against 20 barriers for holes by photoemission on MoS₂ and WS₂ of one or more layers. A change of insulator was 1.31 eV off (root mean square), where 0.5 was allowed and predicting no change gives 1.28. The values were 1.0 eV off, and the worst, one each of TiO₂ and ZnO, 2.5 eV. Three changes of channel on silica were 0.95 eV off, against 0.57. Six conduction edges by internal photoemission were from 0.4 eV too low to 1.4 eV too high. These figures are from before hydrogen was tethered to the anions in the melt. The channel's gap, which the barrier for electrons subtracts, is unchecked, as are the density, the permittivity and the bonds.", "properties": {}}, "caveats": ["The barriers rest on the dipoles of the film's faces, which the potential and the assumed amount of hydrogen set, and the standard errors leave that out. The potential feels no long-range field, and nothing keeps a film unpolarised. So a stack's barriers are for the film's middle, between faces whose own can differ by 2 eV. An insulator that is grown on a sheet may meet it quite differently, and its screening of the sheet's gap isn't included.", "A stack has a gap if r²SCAN gives it over 0.3 eV at its one k-point. The others are averaged in, and the mean is unsound if they are the majority.", "By our own rule, a cell is partly crystallised if its cations' strongest Bragg peak is over half a perfect crystal's. Glassy ones have 0.15 to 0.4 of it, and some lie between.", "The hybrid's gaps of these glasses can miss those of real films by about 2 eV either way. Silica's is 9.9 eV against a measured 8.9 (Afanas'ev and Stesmans, 2000).", "The quick quench leaves defects in some films, such as molecules of water, or silicon with under four anions."], "this_stack": {"electron_barrier_ev": -0.407, "hole_barrier_ev": 2.043, "r2scan_gap_at_one_k_point_ev": 1.36}, "mean_of_all_stacks": {"electron_barrier_ev": -0.256, "hole_barrier_ev": 1.893, "percent_with_a_gap": 100.0}, "partly_crystallised": false, "strongest_bragg_peak_of_the_cations": 0.263, "closest_pair_across_without_hydrogen": {"atoms": "Se–O", "angstrom": 3.0}, "hydrogens_on_no_anion": 0, "oxygens_with_two_or_more_hydrogens": 0, "quench_ps": 13.8, "structure_from_learned_potential": {"lattice_angstrom": [[11.424, 0.0, 0.0], [-5.712, 9.894, 0.0], [0.0, 0.0, 24.145]], "sites_fractional": [["W", 0.1359, 0.6402, 0.0658], ["Se", 0.8033, 0.3071, 0.9984], ["Se", 0.8019, 0.3069, 0.1354], ["W", 0.3032, 0.9739, 0.0656], ["Se", 0.966, 0.6365, 0.9979], ["Se", 0.969, 0.6416, 0.1339], ["W", 0.1348, 0.1428, 0.0661], ["Se", 0.8009, 0.8076, 0.9965], ["Se", 0.8018, 0.807, 0.1345], ["W", 0.3018, 0.4752, 0.0659], ["Se", 0.9683, 0.1411, 0.9976], ["Se", 0.9683, 0.1405, 0.1353], ["W", 0.4687, 0.8075, 0.066], ["Se", 0.1351, 0.4734, 0.9968], ["Se", 0.136, 0.4752, 0.1353], ["W", 0.4682, 0.3078, 0.0661], ["Se", 0.1359, 0.9761, 0.9977], ["Se", 0.1336, 0.9722, 0.1327], ["W", 0.6349, 0.6409, 0.0657], ["Se", 0.3015, 0.3079, 0.9973], ["Se", 0.302, 0.3092, 0.1345], ["W", 0.8014, 0.9739, 0.0662], ["Se", 0.4686, 0.6411, 0.9968], ["Se", 0.4688, 0.6412, 0.135], ["W", 0.6352, 0.1402, 0.0663], ["Se", 0.3022, 0.807, 0.9967], ["Se", 0.3017, 0.8077, 0.1346], ["W", 0.8006, 0.4727, 0.0666], ["Se", 0.4693, 0.1412, 0.9973], ["Se", 0.4681, 0.1408, 0.1347], ["W", 0.9661, 0.8058, 0.0652], ["Se", 0.635, 0.4731, 0.9972], ["Se", 0.6347, 0.4745, 0.1351], ["W", 0.97, 0.3079, 0.0667], ["Se", 0.6353, 0.9743, 0.9971], ["Se", 0.635, 0.9741, 0.1353], ["N", 0.5583, 0.4454, 0.4921], ["N", 0.4283, 0.8192, 0.7123], ["O", 0.1426, 0.3535, 0.6307], ["Zr", 0.4187, 0.0052, 0.5031], ["N", 0.2748, 0.5386, 0.3897], ["N", 0.2434, 0.4993, 0.5186], ["O", 0.6548, 0.8719, 0.6319], ["O", 0.1377, 0.5623, 0.6944], ["Zr", 0.3658, 0.48, 0.4518], ["O", 0.706, 0.5107, 0.847], ["N", 0.7858, 0.4173, 0.5451], ["O", 0.6579, 0.2585, 0.8866], ["Zr", 0.9346, 0.6308, 0.8394], ["O", 0.7278, 0.8843, 0.3012], ["N", 0.0804, 0.7245, 0.7741], ["Zr", 0.2203, 0.8922, 0.823], ["Nb", 0.7106, 0.2614, 0.5988], ["O", 0.4167, 0.2179, 0.6956], ["O", 0.5125, 0.6646, 0.48], ["O", 0.0094, 0.9556, 0.7045], ["O", 0.9509, 0.9136, 0.5951], ["Nb", 0.9587, 0.4549, 0.5203], ["Nb", 0.4036, 0.2072, 0.6162], ["Nb", 0.6273, 0.4598, 0.4183], ["O", 0.9137, 0.7315, 0.3153], ["N", 0.6712, 0.2438, 0.7747], ["Zr", 0.9368, 0.748, 0.7246], ["Zr", 0.1443, 0.8046, 0.4487], ["O", 0.1971, 0.3476, 0.2805], ["O", 0.3419, 0.216, 0.3413], ["Zr", 0.6381, 0.3538, 0.7118], ["O", 0.5361, 0.402, 0.7676], ["O", 0.0012, 0.0471, 0.2726], ["O", 0.0005, 0.1255, 0.5012], ["Nb", 0.172, 0.1708, 0.3007], ["O", 0.2636, 0.1354, 0.2421], ["O", 0.4913, 0.4719, 0.3865], ["Nb", 0.4071, 0.1171, 0.3783], ["Nb", 0.5636, 0.6804, 0.6615], ["N", 0.5823, 0.717, 0.834], ["Zr", 0.2105, 0.0934, 0.7296], ["O", 0.108, 0.0124, 0.3574], ["O", 0.39, 0.6504, 0.6197], ["O", 0.7527, 0.6749, 0.4219], ["O", 0.2134, 0.8646, 0.5291], ["Zr", 0.5042, 0.931, 0.6265], ["O", 0.2241, 0.045, 0.6381], ["O", 0.1023, 0.2363, 0.3741], ["Nb", 0.6071, 0.9352, 0.3257], ["O", 0.3875, 0.3369, 0.8639], ["N", 0.296, 0.0405, 0.4425], ["N", 0.6051, 0.3514, 0.6221], ["O", 0.8882, 0.9535, 0.4088], ["O", 0.139, 0.7509, 0.3685], ["O", 0.0953, 0.2645, 0.8751], ["Nb", 0.8544, 0.9245, 0.6551], ["O", 0.0214, 0.8862, 0.4708], ["Nb", 0.4366, 0.7035, 0.7893], ["N", 0.4426, 0.8412, 0.5387], ["Nb", 0.2388, 0.762, 0.7009], ["Nb", 0.7942, 0.2723, 0.8397], ["Zr", 0.1068, 0.0994, 0.433], ["N", 0.5332, 0.8252, 0.3865], ["Zr", 0.9059, 0.8957, 0.3295], ["N", 0.9488, 0.2961, 0.5596], ["N", 0.4368, 0.8063, 0.277], ["O", 0.9251, 0.4475, 0.8536], ["O", 0.9141, 0.2622, 0.773], ["O", 0.5933, 0.1021, 0.6771], ["Zr", 0.1516, 0.301, 0.5474], ["O", 0.8168, 0.1289, 0.8727], ["N", 0.5783, 0.2627, 0.4061], ["Nb", 0.8286, 0.8102, 0.4722], ["N", 0.2835, 0.824, 0.6269], ["O", 0.8932, 0.5063, 0.2544], ["O", 0.1542, 0.0156, 0.8037], ["Zr", 0.3119, 0.734, 0.3592], ["Nb", 0.2884, 0.6608, 0.5644], ["O", 0.8, 0.6869, 0.5317], ["Nb", 0.1393, 0.4182, 0.3405], ["N", 0.0841, 0.7771, 0.8849], ["O", 0.2961, 0.9505, 0.7332], ["Nb", 0.4897, 0.0046, 0.7668], ["O", 0.2453, 0.2811, 0.4703], ["O", 0.425, 0.9782, 0.3435], ["N", 0.4088, 0.8634, 0.8181], ["O", 0.1612, 0.5866, 0.3056], ["O", 0.9583, 0.3907, 0.3508], ["Zr", 0.1198, 0.8714, 0.5998], ["O", 0.3085, 0.273, 0.578], ["O", 0.8025, 0.4817, 0.3807], ["Zr", 0.7712, 0.2838, 0.3888], ["Nb", 0.0348, 0.4287, 0.6411], ["O", 0.6686, 0.0097, 0.7637], ["N", 0.0817, 0.5632, 0.5825], ["Nb", 0.6608, 0.5092, 0.559], ["N", 0.83, 0.3275, 0.6644], ["O", 0.0316, 0.6072, 0.4695], ["O", 0.8575, 0.7445, 0.8026], ["O", 0.4201, 0.1013, 0.8148], ["O", 0.2857, 0.5464, 0.8145], ["O", 0.6972, 0.0895, 0.5763], ["N", 0.7565, 0.7576, 0.6938], ["O", 0.7303, 0.9046, 0.4968], ["O", 0.0301, 0.7328, 0.6562], ["O", 0.7799, 0.5453, 0.7273], ["O", 0.8771, 0.0983, 0.6757], ["O", 0.7155, 0.1222, 0.3414], ["Nb", 0.7875, 0.1656, 0.721], ["N", 0.4951, 0.6141, 0.7343], ["Zr", 0.8189, 0.1247, 0.509], ["O", 0.2101, 0.2577, 0.7524], ["Zr", 0.6583, 0.6112, 0.7851], ["O", 0.3345, 0.8116, 0.4427], ["Zr", 0.2433, 0.3506, 0.8237], ["Nb", 0.5403, 0.8373, 0.4692], ["O", 0.6086, 0.0439, 0.4694], ["N", 0.5763, 0.5653, 0.6104], ["N", 0.4742, 0.1066, 0.5761], ["O", 0.8662, 0.2889, 0.4586], ["Zr", 0.9677, 0.5888, 0.3267], ["Zr", 0.5363, 0.307, 0.8401], ["H", 0.8479, 0.5382, 0.2305], ["H", 0.3898, 0.8441, 0.2532], ["H", 0.4409, 0.7332, 0.2544], ["H", 0.2093, 0.079, 0.2118], ["H", 0.9978, 0.2055, 0.8747], ["H", 0.612, 0.7566, 0.8725], ["H", 0.7868, 0.0481, 0.8508], ["H", 0.0742, 0.8216, 0.9196]]}, "structure_after_r2scan": {"lattice_angstrom": [[11.424, 0.0, 0.0], [-5.712, 9.894, 0.0], [0.0, 0.0, 24.145]], "sites_fractional": [["W", 0.1243, 0.6307, 0.0663], ["Se", 0.7929, 0.2978, 0.9985], ["Se", 0.7904, 0.2964, 0.1365], ["W", 0.292, 0.9642, 0.0663], ["Se", 0.9546, 0.6273, 0.9977], ["Se", 0.9578, 0.6318, 0.135], ["W", 0.1244, 0.1334, 0.0672], ["Se", 0.7898, 0.7977, 0.9967], ["Se", 0.7905, 0.797, 0.1358], ["W", 0.2906, 0.4647, 0.0665], ["Se", 0.958, 0.1317, 0.998], ["Se", 0.9573, 0.1309, 0.1367], ["W", 0.4577, 0.7979, 0.0665], ["Se", 0.1236, 0.4638, 0.9972], ["Se", 0.125, 0.4655, 0.1363], ["W", 0.4563, 0.2973, 0.0667], ["Se", 0.1247, 0.967, 0.9983], ["Se", 0.1225, 0.9623, 0.134], ["W", 0.6242, 0.6309, 0.0664], ["Se", 0.2901, 0.298, 0.9974], ["Se", 0.2913, 0.2999, 0.136], ["W", 0.7913, 0.9644, 0.0668], ["Se", 0.4575, 0.6311, 0.9971], ["Se", 0.4578, 0.6313, 0.1356], ["W", 0.6244, 0.131, 0.0665], ["Se", 0.2912, 0.7973, 0.997], ["Se", 0.2908, 0.7976, 0.1356], ["W", 0.7896, 0.4627, 0.0672], ["Se", 0.4577, 0.1313, 0.9971], ["Se", 0.4577, 0.1308, 0.1357], ["W", 0.9551, 0.7961, 0.0658], ["Se", 0.6235, 0.4631, 0.9974], ["Se", 0.623, 0.464, 0.136], ["W", 0.9584, 0.2978, 0.0675], ["Se", 0.6247, 0.9646, 0.9972], ["Se", 0.6244, 0.9645, 0.1359], ["N", 0.5602, 0.4514, 0.4908], ["N", 0.4318, 0.817, 0.7118], ["O", 0.1454, 0.3542, 0.6299], ["Zr", 0.4223, 0.0125, 0.5032], ["N", 0.2783, 0.5398, 0.3878], ["N", 0.2462, 0.4964, 0.5179], ["O", 0.6595, 0.8762, 0.6322], ["O", 0.1394, 0.5647, 0.6926], ["Zr", 0.3711, 0.4814, 0.4506], ["O", 0.7148, 0.5161, 0.8471], ["N", 0.7894, 0.4269, 0.5441], ["O", 0.6646, 0.2629, 0.8868], ["Zr", 0.9392, 0.6331, 0.8387], ["O", 0.7278, 0.8866, 0.3006], ["N", 0.0894, 0.7301, 0.7725], ["Zr", 0.2276, 0.8967, 0.8234], ["Nb", 0.7212, 0.2712, 0.5981], ["O", 0.4225, 0.2242, 0.6957], ["O", 0.5062, 0.6674, 0.4819], ["O", 0.0125, 0.9581, 0.7046], ["O", 0.958, 0.9238, 0.5943], ["Nb", 0.9604, 0.4597, 0.5196], ["Nb", 0.409, 0.2125, 0.6162], ["Nb", 0.6296, 0.4622, 0.4175], ["O", 0.9156, 0.733, 0.3152], ["N", 0.6769, 0.248, 0.775], ["Zr", 0.9418, 0.7495, 0.7237], ["Zr", 0.1476, 0.8089, 0.448], ["O", 0.2002, 0.3484, 0.2792], ["O", 0.3367, 0.2165, 0.3428], ["Zr", 0.6418, 0.358, 0.7122], ["O", 0.5423, 0.4064, 0.7686], ["O", 0.0002, 0.0474, 0.2724], ["O", 0.0008, 0.1302, 0.5008], ["Nb", 0.1717, 0.1707, 0.2985], ["O", 0.262, 0.1258, 0.2431], ["O", 0.4955, 0.4758, 0.3847], ["Nb", 0.4089, 0.1188, 0.3761], ["Nb", 0.5674, 0.6862, 0.6632], ["N", 0.589, 0.72, 0.8352], ["Zr", 0.2158, 0.0979, 0.7294], ["O", 0.1058, 0.0121, 0.3565], ["O", 0.3937, 0.6577, 0.6186], ["O", 0.7529, 0.6822, 0.421], ["O", 0.2156, 0.8707, 0.5281], ["Zr", 0.5076, 0.934, 0.6262], ["O", 0.2298, 0.0507, 0.639], ["O", 0.0998, 0.2385, 0.3724], ["Nb", 0.6079, 0.9382, 0.325], ["O", 0.3952, 0.3401, 0.8652], ["N", 0.3018, 0.042, 0.4404], ["N", 0.6125, 0.3562, 0.6215], ["O", 0.8888, 0.9596, 0.4085], ["O", 0.1414, 0.7541, 0.3679], ["O", 0.1022, 0.2703, 0.8748], ["Nb", 0.8597, 0.9292, 0.6545], ["O", 0.0234, 0.8896, 0.4684], ["Nb", 0.4417, 0.7087, 0.7915], ["N", 0.4424, 0.8466, 0.5384], ["Nb", 0.2452, 0.7648, 0.701], ["Nb", 0.8009, 0.2754, 0.8405], ["Zr", 0.1056, 0.1044, 0.4301], ["N", 0.5363, 0.8283, 0.3864], ["Zr", 0.9038, 0.8952, 0.3294], ["N", 0.9446, 0.3004, 0.5612], ["N", 0.4385, 0.806, 0.2767], ["O", 0.9316, 0.4508, 0.8525], ["O", 0.9182, 0.2619, 0.7734], ["O", 0.591, 0.0992, 0.6805], ["Zr", 0.1547, 0.2993, 0.5469], ["O", 0.8239, 0.1346, 0.8754], ["N", 0.5792, 0.2663, 0.4039], ["Nb", 0.8309, 0.8149, 0.472], ["N", 0.2875, 0.8335, 0.628], ["O", 0.8801, 0.4946, 0.2586], ["O", 0.1636, 0.0218, 0.804], ["Zr", 0.3127, 0.7363, 0.3578], ["Nb", 0.2925, 0.6598, 0.5615], ["O", 0.8009, 0.6927, 0.532], ["Nb", 0.1423, 0.4217, 0.3381], ["N", 0.0869, 0.7794, 0.8842], ["O", 0.3048, 0.9567, 0.7335], ["Nb", 0.4969, 0.0141, 0.7663], ["O", 0.2469, 0.2824, 0.4688], ["O", 0.4267, 0.9781, 0.3417], ["N", 0.4138, 0.8658, 0.8166], ["O", 0.162, 0.5886, 0.3043], ["O", 0.9621, 0.3948, 0.3523], ["Zr", 0.1263, 0.8762, 0.5999], ["O", 0.3101, 0.2715, 0.5759], ["O", 0.8069, 0.4869, 0.3831], ["Zr", 0.7754, 0.2876, 0.3881], ["Nb", 0.0399, 0.4312, 0.6397], ["O", 0.6725, 0.0125, 0.765], ["N", 0.0905, 0.5692, 0.5805], ["Nb", 0.6606, 0.5151, 0.5594], ["N", 0.8348, 0.3276, 0.664], ["O", 0.0406, 0.6106, 0.4691], ["O", 0.8643, 0.7486, 0.8012], ["O", 0.4273, 0.104, 0.8163], ["O", 0.2919, 0.5516, 0.8162], ["O", 0.6975, 0.0933, 0.5773], ["N", 0.7601, 0.7589, 0.692], ["O", 0.7301, 0.9075, 0.4959], ["O", 0.029, 0.7336, 0.6539], ["O", 0.7865, 0.5478, 0.727], ["O", 0.8806, 0.1015, 0.6757], ["O", 0.7151, 0.1247, 0.3413], ["Nb", 0.7915, 0.1675, 0.722], ["N", 0.5014, 0.6189, 0.7353], ["Zr", 0.8179, 0.1259, 0.5094], ["O", 0.2191, 0.2631, 0.7528], ["Zr", 0.6643, 0.6161, 0.7862], ["O", 0.3364, 0.8109, 0.4424], ["Zr", 0.252, 0.3553, 0.8247], ["Nb", 0.5392, 0.8403, 0.468], ["O", 0.6114, 0.0477, 0.4702], ["N", 0.5724, 0.5657, 0.6104], ["N", 0.4764, 0.1093, 0.5771], ["O", 0.8655, 0.2913, 0.4593], ["Zr", 0.9684, 0.5908, 0.3263], ["Zr", 0.5436, 0.311, 0.8409], ["H", 0.8442, 0.5174, 0.2271], ["H", 0.3937, 0.8449, 0.2522], ["H", 0.445, 0.7339, 0.2542], ["H", 0.2073, 0.0609, 0.2148], ["H", 0.0051, 0.2085, 0.8758], ["H", 0.6127, 0.7508, 0.8752], ["H", 0.7805, 0.0461, 0.8583], ["H", 0.0762, 0.8324, 0.9159]]}, "definitions": "The barrier for holes is the channel's valence edge less the insulator's, and that for electrons is the insulator's conduction edge less the channel's. By our own rule, the glass's valence edge passes over one filled level for every 20 anions, which in oxides usually puts it 0.2 to 0.7 eV under the highest, and with nitrogen can put it further. Its conduction edge passes over up to as many empty levels that are spread over fewer than ten atoms.", "run_times": ["r²SCAN and HSE06 on the channel in our DFT code, 2 runs (3 to 12 atoms): 24 to 45 s each on 16 vCPUs (AMD EPYC, Intel Xeon).", "melt, quench and vibrations of the glass with PET-MAD, 6 runs (101 atoms): 1,471 to 3,587 s each on 4 vCPUs (AMD EPYC).", "r²SCAN relaxation of the glass in our DFT code, 6 runs (101 atoms): 143 to 1,300 s each on 16 vCPUs (AMD EPYC, Intel Xeon).", "levels of the glass in our DFT code, once with HSE06 and twice with dielectric-dependent PBE0, 6 runs (101 atoms): 214 to 503 s each on 16 vCPUs (AMD EPYC, Intel Xeon).", "melt and quench of the film with PET-MAD, 16 runs (130 atoms): 1,926 to 2,687 s each on 4 vCPUs (AMD EPYC).", "relaxation of the sheet on the film with PET-MAD and D3, 16 runs (166 atoms): 415 to 777 s each on 4 vCPUs (AMD EPYC).", "r²SCAN+rVV10 relaxation of the stack in our DFT code, 16 runs (166 atoms): 71 to 178 s each on 16 vCPUs (AMD EPYC, Intel Xeon)."]}